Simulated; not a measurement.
{"formula": "SrMnSi4O10", "space_group": "P4/ncc", "property": "orbital make-up of the electronic states", "method": {"name": "r²SCAN+U (U = 1.7 eV on Mn), with Löwdin's projections of the states", "program": "our DFT code", "known_error": "In our tests on eleven compounds of Cr to Ni, VASP's U, which acts on other orbitals than our DFT code's, gave the d states 1 to 9 points more of the valence edge, in one made the lowest empty state another band's, and moved the d states' centre up by up to 0.4 eV and the anion's p down by up to 0.6 in the five where those were compared, while another choice of orbitals often changes a share by 10 to 60% of itself."}, "notes": ["Our DFT code projects the states on free atoms' orbitals, made orthogonal by Löwdin's method, and our own script averages over energy, so counts and shares are approximate.", "A shell's centre is the mean energy of the middle 80% of its filled states, over all its element's atoms, and its marks are the means around their 10% and 90% points. Its count includes its share of the bonds, so a formally empty shell has one too.", "What a shell has below the lowest energy that is counted, as in the 2s bands of N, O and F, is left out, so its count can be short.", "Energies are from the valence-band top, and states are counted down to −12 eV. A shell may have gaps between its marks, so its centre is a mean and needn't be a level. Weight in a distant band can pull a mark far out, and the centre too.", "The U lowers the filled states of the shell that it acts on and raises the empty ones, so these figures depend on its size.", "The shares of the highest filled and the lowest empty state are means over any states that are degenerate with them. Those within 0.3 eV can differ, since a flatter band nearby can outweigh that state.", "The empty d shell of Sr is projected on for the shares, and not for the counts.", "The d shell of Sr is wide enough to take in part of the neighbours' states, so its weight in the filled states can be too high.", "The remaining notes are on the crystal's structure and ground state.", "In our tests on oxides of divalent Mn or Ni, the gap in r²SCAN with a U was mostly too narrow, by up to 1.8 eV.", "r²SCAN+U can choose the wrong magnetic order, or give one to a crystal that really has none."], "caution": "Some of these results are doubtful; see the notes after them.", "values": {"filled_shells": {"Mn 3d": {"electrons_per_atom": 5.1, "centre_eV": -3.14, "lower_mark_eV": -5.4, "upper_mark_eV": -0.8}, "Si 3p": {"electrons_per_atom": 0.9, "centre_eV": -6.91, "lower_mark_eV": -9.6, "upper_mark_eV": -3.9}, "O 2p": {"electrons_per_atom": 5.2, "centre_eV": -4.91, "lower_mark_eV": -9.0, "upper_mark_eV": -2.7}}, "shares_within_0.3_eV_of_the_valence_band_top_percent": {"Mn 3d": 55, "O 2p": 36, "Si 3p": 2, "Sr 4d": 1, "the rest": 7}, "shares_within_0.3_eV_of_the_conduction_band_bottom_percent": {"Mn 3d": 26, "Si 3p": 4, "O 2p": 2, "Sr 4d": 1, "the rest": 66}, "shares_of_the_highest_filled_state_percent": {"Mn 3d": 54, "O 2p": 36, "Si 3p": 2, "Sr 4d": 1, "the rest": 7}, "shares_of_the_lowest_empty_state_percent": {"Mn 3d": 19, "Si 3p": 3, "O 2p": 1, "Sr 4d": 1, "the rest": 76}}, "structure": {"origin_choice": 2, "cell": {"a": 7.552, "c": 15.528}, "sites": [["Sr", "4b", 0.75, 0.25, 0], ["Mn", "4c", 0.25, 0.25, 0.0817], ["Si", "16g", 0.0092, 0.0764, 0.3496], ["O", "8f", 0.5382, 0.4618, 0.25], ["O", "16g", 0.0053, 0.2098, 0.868], ["O", "16g", -0.0052, 0.6297, 0.415]], "relaxed_in": "r²SCAN+U (U = 1.7 eV on Mn)", "starting_structure": "a guess, made by putting other elements into a known structure and scaling its cell"}, "ground_state": {"method": "r²SCAN+U", "program": "our DFT code", "energy_above_hull_meV_per_atom": 27, "magnetic_order": "antiferromagnetic", "kind_of_order_is_decided_in_this_method": false}, "notes_on_the_results": {"notes": ["The rest of the states lies in shells that aren't named, such as most elements' outer s, or in no orbital, as between the atoms. At the conduction-band bottom it is so large that the named shells are a poor description. Most metals' empty p shells aren't projected on, so their neighbours' counts and shares take in part of that weight.", "The remaining notes are on the crystal's structure and ground state.", "The magnetic order is undecided, since the lowest states are too close to rank with confidence.", "The gap depends on the order: in r²SCAN+U and on the same k-points, another state, with a net moment of 5.0 μB per formula unit, has a gap that is 0.13 eV narrower."]}, "run_times": {"this_property": ["Our DFT code, r²SCAN+U single point with density of states, 2 runs (64 atoms, 48 k-points, 256-point k-mesh for the density of states, spin-polarised): 14 to 15 min each on 16 vCPUs (AMD EPYC).", "Of these, the runs added for the analysis of the shells (methods run: r²SCAN+U) used 3.9 vCPU-hours.", "Of these, the runs added for the analysis of the band edges (methods run: r²SCAN+U) used 3.7 vCPU-hours.", "A calculation may also rest on runs that weren't added for it."]}}